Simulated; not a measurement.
{"formula": "AgCrS2", "space_group": "R3m", "property": "dielectric response", "method": {"name": "r²SCAN finite displacements for the vibrations and the Born charges, by forces and Berry phases, and PBEsol+U (U = 2.8 eV on Cr) perturbation theory for the electronic permittivity, at 0 K, in its magnetic order", "program": "dft", "known_error": "In our tests on magnetic insulators, nearly all with a U, PBEsol's electronic permittivity on its own structures was typically 17% above the measured one (17 crystals, whose mean errors ran from 5 to 40%), and in CrN, where it stood in as it does here, both permittivities were about 35% above those of one measured film."}, "notes": ["The indices and the reflectance, at normal incidence, hold well below the gap and above the vibrations, and the polarisability is by Clausius and Mossotti's relation. A single permittivity is a mean over directions, and the single index and the reflectance follow from the mean electronic permittivity. The principal indices are listed lowest first, and the birefringence is their spread.", "Tensors have x along a and y in the plane of a and b, and a Born tensor is that of the atom at its site's listed position, with a row for each direction of the field. An element's sites are numbered in the structure's order.", "The listed frequencies are harmonic, at Γ and transverse, with each degenerate set given once. Stability away from Γ wasn't calculated.", "The static permittivity is for a cell that keeps its shape, so it leaves out any part from a piezoelectric strain.", "The remaining notes are on the crystal's structure and ground state.", "A real form can lie above another if it is made at high pressure or temperature. DFT can also misrank two forms, as r²SCAN puts rutile above anatase, and hcp Co above bcc.", "r²SCAN can choose the wrong magnetic order, or give one to a crystal that really has none."], "caution": "Some of these results are doubtful; see the notes after them.", "structure": {"cell": {"a": 3.529, "c": 20.387}, "sites": [["Ag", "3a", 0, 0, 0], ["Cr", "3a", 0, 0, 0.1537], ["S", "3a", 0, 0, 0.4206], ["S", "3a", 0, 0, 0.8816]], "relaxed_in": "r²SCAN", "starting_structure": "a measured one from the Crystallography Open Database"}, "values": {"static_permittivity": 19.0, "electronic_permittivity": 11.4, "ionic_permittivity": 7.6, "refractive_index": 3.38, "principal_refractive_indices": [3.371, 3.382, 3.382], "birefringence": 0.01, "reflectance_below_the_gap": 0.295, "electronic_polarisability_Å3_per_formula_unit": 13.6, "static_permittivity_tensor": [[22.2, 0, 0], [0, 22.2, 0], [0, 0, 12.6]], "electronic_permittivity_tensor": [[11.4, 0, 0], [0, 11.4, 0], [0, 0, 11.4]], "born_charges_e": [{"site": "Ag", "mean": 1.1, "tensor": [[0.99, 0, 0], [0, 0.99, 0], [0, 0, 1.31]]}, {"site": "Cr", "mean": 2.41, "tensor": [[3.01, 0, 0], [0, 3.01, 0], [0, 0, 1.2]]}, {"site": "S1", "mean": -2.1, "tensor": [[-2.35, 0, 0], [0, -2.35, 0], [0, 0, -1.61]]}, {"site": "S2", "mean": -1.4, "tensor": [[-1.65, 0, 0], [0, -1.65, 0], [0, 0, -0.9]]}], "infrared_active_frequencies_cm-1": [32, 185, 245, 314, 316, 385], "permittivity_that_each_adds": [5.08, 0.15, 0.51, 0.16, 1.61, 0.09], "other_optical_frequencies_cm-1": [], "highest_polar_longitudinal_frequency_cm-1": 390}, "ground_state": {"method": "r²SCAN", "program": "dft", "energy_above_hull_meV_per_atom": 13, "magnetic_order": "antiferromagnetic"}, "notes_on_the_results": {"notes": ["Perturbation theory here doesn't take r²SCAN with spin, so the electronic permittivity is PBEsol+U's, on the same structure. HSE06 gave no electronic permittivity. The response to a field didn't converge with the k-points of our usual mesh, and no finer one was run. So PBEsol stood in for HSE06, with a U of 2.8 eV on Cr. In our tests PBEsol+U's value was 8 to 34% above HSE06's in seven magnets, and 81% in one with a narrow gap, so it doesn't compare well with another crystal's in HSE06.", "Of the 7.60 that the ions add to the mean permittivity, 5.08 comes from the vibration at 32 cm⁻¹ (kinetic energy 52% Ag, 25% S and 24% Cr) and 1.61 from that at 316 cm⁻¹ (50% Cr and 50% S). The polar vibrations' mean frequency, weighted by what each adds and taken over inverse squares, is 39 cm⁻¹.", "The lowest optical vibration's kinetic energy is 52% Ag, 25% S and 24% Cr, and the highest one's 73% S and 25% Cr.", "With so narrow a gap the electronic permittivity can be far off.", "For comparison, the crystal was relaxed again and calculated wholly in PBEsol, with a U of 2.8 eV on Cr. Its volume there is 2.4% smaller. That gives a mean electronic permittivity of 11.57 and a static one of 16.3, with the lowest vibration at 42 cm⁻¹. That relaxation, and any run in PBEsol with phonons or Berry phases, count in this record's times, but not in its values.", "A separate calculation in HSE06, on the structure that is given, and free to go on to a finer k-mesh, gave a mean electronic permittivity of 8.18.", "The remaining notes are on the crystal's structure and ground state.", "The crystal lies 13 meV per atom above another structure of this formula, one built by analogy with a form of AuCrS₂, in space group R-3m.", "Without a U, the gap in r²SCAN of a compound with moments on an open d shell can be several times too narrow."]}, "run_times": {"this_property": ["r²SCAN finite-difference Γ-point phonons with their ground state (8 atoms, 121 k-points, spin-polarised): 3.3 min on 16 vCPUs (AMD EPYC).", "r²SCAN single point with Berry-phase polarisation (8 atoms, 8×8×8 k-mesh, spin-polarised): 83 s on 4 vCPUs (AMD EPYC).", "r²SCAN single point with Berry-phase polarisation, 8 runs (8 atoms, 8×8×8 k-mesh, spin-polarised): 44 to 62 s each on 16 vCPUs (AMD EPYC), summing to 7.2 min.", "HSE06 single point (8 atoms, 49 k-points, spin-polarised): 13 s on 16 vCPUs (AMD EPYC).", "HSE06 DFPT permittivity and Born charges with their ground state (8 atoms, 49 k-points, spin-polarised): 10 min on 32 vCPUs (AMD EPYC).", "PBEsol+U single point, 3 runs (8 atoms, spin-polarised): from 6 s (100 k-points) to 12 s (289 k-points) on 4 vCPUs (AMD EPYC), summing to 26 s.", "PBEsol+U single point with band energies, 6 runs (8 atoms, 289 k-points, spin-polarised): from 10 s (bands at 11 k-points) to 28 s (bands at 112 k-points) on 4 vCPUs (AMD EPYC), summing to 1.8 min.", "PBEsol+U DFPT permittivity and Born charges with their ground state (8 atoms, 49 k-points, spin-polarised): 89 s on 4 vCPUs (AMD EPYC).", "PBEsol+U DFPT permittivity and Born charges with their ground state (8 atoms, 196 k-points, 448-point k-mesh for the field's response in a reduced basis, 1,920-point k-mesh for the sum of the electric susceptibility, spin-polarised): 4.9 min on 16 vCPUs (AMD EPYC).", "PBEsol+U relaxation (8 atoms, 100 k-points, spin-polarised, 5 steps): 12 s on 4 vCPUs (AMD EPYC).", "PBEsol+U DFPT Γ-point phonons, permittivity and Born charges with their ground state (8 atoms, 196 k-points, 448-point k-mesh for the field's response in a reduced basis, 1,920-point k-mesh for the sum of the electric susceptibility, spin-polarised): 7.8 min on 16 vCPUs (AMD EPYC).", "Together these used 12 vCPU-hours."]}}